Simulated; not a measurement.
{"formula": "BaZnGaF7", "space_group": "P2_1/c", "property": "infrared spectrum", "method": {"name": "r²SCAN, from the harmonic vibrations at Γ and the Born charges", "program": "dft", "known_error": "In our tests of r²SCAN on 200 measured infrared and Raman lines of 41 crystals, half of the frequencies were within 1.6% and nine in ten within 7%, soft ones worst, but no intensity was compared with a measurement."}, "notes": ["By symmetry, the optical modes are 30Ag + 30Bg, seen in Raman spectra alone; and 29Au + 28Bu, seen in infrared spectra alone.", "Only a few kinds of bond are examined in naming a mode's motion, so it may also stretch others.", "The lines are at their harmonic, transverse frequencies. Stability away from Γ wasn't calculated. Intensities are areas, averaged over directions and for a mole of the formula as it's written. A relative one has the largest as 100, and is null where symmetry forbids the line. Brackets give the direction of the field that is absorbed. Only the main shares of the kinetic energy are given.", "The remaining notes are on the crystal's structure and ground state.", "The gap of a halide in r²SCAN is typically 25 to 35% too narrow, by our tests."], "caution": "Some of these results are doubtful; see the notes after them.", "structure": {"cell": {"a": 5.381, "b": 10.792, "c": 9.053, "beta": 94.91}, "sites": [["Ba", "4e", 0.2221, 0.1682, 0.0406], ["Zn", "4e", 0.1825, 0.5631, 0.1145], ["Ga", "4e", 0.31, 0.6204, 0.7388], ["F", "4e", 0.0152, 0.5209, 0.7254], ["F", "4e", 0.1106, 0.7329, 0.2096], ["F", "4e", 0.1509, 0.095, 0.5018], ["F", "4e", 0.2886, 0.5919, 0.5304], ["F", "4e", 0.3327, 0.6511, 0.9431], ["F", "4e", 0.4007, 0.2112, 0.7798], ["F", "4e", 0.4997, 0.5294, 0.2376]], "relaxed_in": "r²SCAN", "starting_structure": "a measured one from the Crystallography Open Database"}, "values": {"infrared_active_lines": 57, "strongest_line_cm-1": 501, "its_intensity_km_per_mol": 212, "total_intensity_km_per_mol": 2279, "highest_polar_longitudinal_frequency_cm-1": 571, "lines": [{"frequency_cm-1": 35, "symmetry": "Au (∥ b)", "relative_intensity": 0, "raman_active": false, "kinetic_energy": "Ba 43%, F 31%"}, {"frequency_cm-1": 56, "symmetry": "Ag", "relative_intensity": null, "raman_active": true, "kinetic_energy": "Ba 82%"}, {"frequency_cm-1": 61, "symmetry": "Bg", "relative_intensity": null, "raman_active": true, "kinetic_energy": "Ba 84%"}, {"frequency_cm-1": 64, "symmetry": "Ag", "relative_intensity": null, "raman_active": true, "kinetic_energy": "Ba 67%, F 18%"}, {"frequency_cm-1": 73, "symmetry": "Bu (⊥ b)", "relative_intensity": 14, "raman_active": false, "kinetic_energy": "Ba 62%, Zn 17%, F 17%"}, {"frequency_cm-1": 75, "symmetry": "Au (∥ b)", "relative_intensity": 1, "raman_active": false, "kinetic_energy": "Ba 52%, F 28%"}, {"frequency_cm-1": 77, "symmetry": "Ag", "relative_intensity": null, "raman_active": true, "kinetic_energy": "Ba 42%, F 37%, Ga 17%"}, {"frequency_cm-1": 85, "symmetry": "Bu (⊥ b)", "relative_intensity": 13, "raman_active": false, "kinetic_energy": "Ba 60%, F 23%"}, {"frequency_cm-1": 87, "symmetry": "Bu (⊥ b)", "relative_intensity": 24, "raman_active": false, "kinetic_energy": "Ba 60%, F 21%"}, {"frequency_cm-1": 87, "symmetry": "Au (∥ b)", "relative_intensity": 0, "raman_active": false, "kinetic_energy": "F 39%, Zn 28%, Ga 21%"}, {"frequency_cm-1": 88, "symmetry": "Ag", "relative_intensity": null, "raman_active": true, "kinetic_energy": "F 53%, Zn 21%, Ga 19%"}, {"frequency_cm-1": 90, "symmetry": "Bg", "relative_intensity": null, "raman_active": true, "kinetic_energy": "Ba 51%, F 27%, Ga 16%"}, {"frequency_cm-1": 95, "symmetry": "Bg", "relative_intensity": null, "raman_active": true, "kinetic_energy": "F 47%, Ba 32%, Ga 16%"}, {"frequency_cm-1": 101, "symmetry": "Au (∥ b)", "relative_intensity": 17, "raman_active": false, "kinetic_energy": "F 52%, Ba 37%"}, {"frequency_cm-1": 101, "symmetry": "Ag", "relative_intensity": null, "raman_active": true, "kinetic_energy": "F 74%"}, {"frequency_cm-1": 105, "symmetry": "Bg", "relative_intensity": null, "raman_active": true, "kinetic_energy": "F 52%, Ba 25%, Zn 19%"}, {"frequency_cm-1": 109, "symmetry": "Ag", "relative_intensity": null, "raman_active": true, "kinetic_energy": "F 57%, Ba 32%"}, {"frequency_cm-1": 111, "symmetry": "Au (∥ b)", "relative_intensity": 2, "raman_active": false, "kinetic_energy": "F 48%, Ba 22%, Zn 21%"}, {"frequency_cm-1": 111, "symmetry": "Bg", "relative_intensity": null, "raman_active": true, "kinetic_energy": "Ba 63%, F 28%"}, {"frequency_cm-1": 120, "symmetry": "Au (∥ b)", "relative_intensity": 26, "raman_active": false, "kinetic_energy": "F 54%, Ba 33%"}, {"frequency_cm-1": 121, "symmetry": "Ag", "relative_intensity": null, "raman_active": true, "kinetic_energy": "F 57%, Ga 25%"}, {"frequency_cm-1": 122, "symmetry": "Bu (⊥ b)", "relative_intensity": 6, "raman_active": false, "kinetic_energy": "F 75%, Ga 16%"}, {"frequency_cm-1": 125, "symmetry": "Au (∥ b)", "relative_intensity": 0, "raman_active": false, "kinetic_energy": "F 44%, Ba 39%"}, {"frequency_cm-1": 126, "symmetry": "Ag", "relative_intensity": null, "raman_active": true, "kinetic_energy": "Zn 54%, F 27%"}, {"frequency_cm-1": 129, "symmetry": "Bu (⊥ b)", "relative_intensity": 4, "raman_active": false, "kinetic_energy": "F 76%, Zn 16%"}, {"frequency_cm-1": 129, "symmetry": "Bg", "relative_intensity": null, "raman_active": true, "kinetic_energy": "F 55%, Zn 19%, Ga 16%"}, {"frequency_cm-1": 136, "symmetry": "Bg", "relative_intensity": null, "raman_active": true, "kinetic_energy": "F 47%, Zn 45%"}, {"frequency_cm-1": 137, "symmetry": "Bu (⊥ b)", "relative_intensity": 28, "raman_active": false, "kinetic_energy": "F 53%, Zn 24%, Ga 15%"}, {"frequency_cm-1": 138, "symmetry": "Bg", "relative_intensity": null, "raman_active": true, "kinetic_energy": "F 53%, Ga 43%"}, {"frequency_cm-1": 141, "symmetry": "Ag", "relative_intensity": null, "raman_active": true, "kinetic_energy": "F 51%, Ba 21%, Ga 18%"}, {"frequency_cm-1": 144, "symmetry": "Au (∥ b)", "relative_intensity": 2, "raman_active": false, "kinetic_energy": "F 69%, Zn 17%"}, {"frequency_cm-1": 151, "symmetry": "Bu (⊥ b)", "relative_intensity": 8, "raman_active": false, "kinetic_energy": "F 61%, Ga 26%"}, {"frequency_cm-1": 155, "symmetry": "Bg", "relative_intensity": null, "raman_active": true, "kinetic_energy": "F 82%"}, {"frequency_cm-1": 157, "symmetry": "Au (∥ b)", "relative_intensity": 12, "raman_active": false, "kinetic_energy": "F 68%, Zn 18%"}, {"frequency_cm-1": 161, "symmetry": "Bg", "relative_intensity": null, "raman_active": true, "kinetic_energy": "F 55%, Zn 20%, Ga 17%"}, {"frequency_cm-1": 162, "symmetry": "Ag", "relative_intensity": null, "raman_active": true, "kinetic_energy": "F 90%"}, {"frequency_cm-1": 166, "symmetry": "Bu (⊥ b)", "relative_intensity": 4, "raman_active": false, "kinetic_energy": "F 45%, Zn 34%, Ba 18%"}, {"frequency_cm-1": 170, "symmetry": "Bg", "relative_intensity": null, "raman_active": true, "kinetic_energy": "F 69%, Zn 18%"}, {"frequency_cm-1": 173, "symmetry": "Au (∥ b)", "relative_intensity": 2, "raman_active": false, "kinetic_energy": "F 92%"}, {"frequency_cm-1": 176, "symmetry": "Bu (⊥ b)", "relative_intensity": 23, "raman_active": false, "kinetic_energy": "F 78%"}, {"frequency_cm-1": 182, "symmetry": "Ag", "relative_intensity": null, "raman_active": true, "kinetic_energy": "F 54%, Zn 39%"}, {"frequency_cm-1": 183, "symmetry": "Bg", "relative_intensity": null, "raman_active": true, "kinetic_energy": "F 74%, Zn 18%"}, {"frequency_cm-1": 187, "symmetry": "Bu (⊥ b)", "relative_intensity": 6, "raman_active": false, "kinetic_energy": "F 87%"}, {"frequency_cm-1": 190, "symmetry": "Ag", "relative_intensity": null, "raman_active": true, "kinetic_energy": "F 82%"}, {"frequency_cm-1": 190, "symmetry": "Au (∥ b)", "relative_intensity": 0, "raman_active": false, "kinetic_energy": "F 61%, Zn 26%"}, {"frequency_cm-1": 191, "symmetry": "Bu (⊥ b)", "relative_intensity": 11, "raman_active": false, "kinetic_energy": "F 77%"}, {"frequency_cm-1": 197, "symmetry": "Ag", "relative_intensity": null, "raman_active": true, "kinetic_energy": "F 81%"}, {"frequency_cm-1": 200, "symmetry": "Bg", "relative_intensity": null, "raman_active": true, "kinetic_energy": "F 77%, Zn 19%"}, {"frequency_cm-1": 201, "symmetry": "Au (∥ b)", "relative_intensity": 3, "raman_active": false, "kinetic_energy": "F 64%, Zn 19%"}, {"frequency_cm-1": 209, "symmetry": "Au (∥ b)", "relative_intensity": 36, "raman_active": false, "kinetic_energy": "F 72%, Zn 27%"}, {"frequency_cm-1": 214, "symmetry": "Ag", "relative_intensity": null, "raman_active": true, "kinetic_energy": "Zn 49%, F 45%"}, {"frequency_cm-1": 216, "symmetry": "Bg", "relative_intensity": null, "raman_active": true, "kinetic_energy": "F 57%, Zn 33%"}, {"frequency_cm-1": 223, "symmetry": "Bu (⊥ b)", "relative_intensity": 39, "raman_active": false, "kinetic_energy": "F 79%, Zn 20%"}, {"frequency_cm-1": 234, "symmetry": "Au (∥ b)", "relative_intensity": 0, "raman_active": false, "kinetic_energy": "F 80%"}, {"frequency_cm-1": 234, "symmetry": "Bu (⊥ b)", "relative_intensity": 1, "raman_active": false, "kinetic_energy": "F 81%"}, {"frequency_cm-1": 237, "symmetry": "Bu (⊥ b)", "relative_intensity": 32, "raman_active": false, "kinetic_energy": "F 66%, Zn 22%"}, {"frequency_cm-1": 238, "symmetry": "Ag", "relative_intensity": null, "raman_active": true, "kinetic_energy": "F 85%"}, {"frequency_cm-1": 239, "symmetry": "Au (∥ b)", "relative_intensity": 5, "raman_active": false, "kinetic_energy": "F 76%, Ga 18%"}, {"frequency_cm-1": 243, "symmetry": "Bg", "relative_intensity": null, "raman_active": true, "kinetic_energy": "F 74%, Zn 18%"}, {"frequency_cm-1": 246, "symmetry": "Ag", "relative_intensity": null, "raman_active": true, "kinetic_energy": "F 87%"}, {"frequency_cm-1": 254, "symmetry": "Bg", "relative_intensity": null, "raman_active": true, "kinetic_energy": "F 83%"}, {"frequency_cm-1": 258, "symmetry": "Bg", "relative_intensity": null, "raman_active": true, "kinetic_energy": "F 87%"}, {"frequency_cm-1": 258, "symmetry": "Bu (⊥ b)", "relative_intensity": 54, "raman_active": false, "kinetic_energy": "F 82%, Ga 16%"}, {"frequency_cm-1": 259, "symmetry": "Au (∥ b)", "relative_intensity": 47, "raman_active": false, "kinetic_energy": "F 69%, Ga 29%"}, {"frequency_cm-1": 267, "symmetry": "Ag", "relative_intensity": null, "raman_active": true, "kinetic_energy": "F 83%"}, {"frequency_cm-1": 275, "symmetry": "Au (∥ b)", "relative_intensity": 0, "raman_active": false, "kinetic_energy": "F 94%"}, {"frequency_cm-1": 281, "symmetry": "Bu (⊥ b)", "relative_intensity": 4, "raman_active": false, "kinetic_energy": "F 88%"}, {"frequency_cm-1": 282, "symmetry": "Ag", "relative_intensity": null, "raman_active": true, "kinetic_energy": "F 86%"}, {"frequency_cm-1": 287, "symmetry": "Bg", "relative_intensity": null, "raman_active": true, "kinetic_energy": "F 91%"}, {"frequency_cm-1": 295, "symmetry": "Au (∥ b)", "relative_intensity": 2, "raman_active": false, "kinetic_energy": "F 86%"}, {"frequency_cm-1": 299, "symmetry": "Ag", "relative_intensity": null, "raman_active": true, "kinetic_energy": "F 78%"}, {"frequency_cm-1": 300, "symmetry": "Bg", "relative_intensity": null, "raman_active": true, "kinetic_energy": "F 83%"}, {"frequency_cm-1": 300, "symmetry": "Bu (⊥ b)", "relative_intensity": 90, "raman_active": false, "kinetic_energy": "F 83%, Ga 16%"}, {"frequency_cm-1": 304, "symmetry": "Bu (⊥ b)", "relative_intensity": 46, "raman_active": false, "kinetic_energy": "F 81%, Ga 18%"}, {"frequency_cm-1": 306, "symmetry": "Ag", "relative_intensity": null, "raman_active": true, "kinetic_energy": "F 76%, Ga 21%"}, {"frequency_cm-1": 311, "symmetry": "Au (∥ b)", "relative_intensity": 1, "raman_active": false, "kinetic_energy": "F 90%"}, {"frequency_cm-1": 319, "symmetry": "Bu (⊥ b)", "relative_intensity": 7, "raman_active": false, "kinetic_energy": "F 90%"}, {"frequency_cm-1": 322, "symmetry": "Ag", "relative_intensity": null, "raman_active": true, "kinetic_energy": "F 87%"}, {"frequency_cm-1": 323, "symmetry": "Bg", "relative_intensity": null, "raman_active": true, "kinetic_energy": "F 93%"}, {"frequency_cm-1": 324, "symmetry": "Bg", "relative_intensity": null, "raman_active": true, "kinetic_energy": "F 73%, Ga 21%"}, {"frequency_cm-1": 329, "symmetry": "Au (∥ b)", "relative_intensity": 54, "raman_active": false, "kinetic_energy": "F 76%, Ga 16%"}, {"frequency_cm-1": 336, "symmetry": "Bu (⊥ b)", "relative_intensity": 29, "raman_active": false, "kinetic_energy": "F 76%, Zn 19%", "motion": "stretches Zn–F"}, {"frequency_cm-1": 338, "symmetry": "Au (∥ b)", "relative_intensity": 18, "raman_active": false, "kinetic_energy": "F 72%, Ga 18%"}, {"frequency_cm-1": 339, "symmetry": "Ag", "relative_intensity": null, "raman_active": true, "kinetic_energy": "F 74%, Ga 17%"}, {"frequency_cm-1": 339, "symmetry": "Bg", "relative_intensity": null, "raman_active": true, "kinetic_energy": "F 84%"}, {"frequency_cm-1": 357, "symmetry": "Ag", "relative_intensity": null, "raman_active": true, "kinetic_energy": "F 81%"}, {"frequency_cm-1": 358, "symmetry": "Bg", "relative_intensity": null, "raman_active": true, "kinetic_energy": "F 94%"}, {"frequency_cm-1": 358, "symmetry": "Bu (⊥ b)", "relative_intensity": 7, "raman_active": false, "kinetic_energy": "F 87%"}, {"frequency_cm-1": 360, "symmetry": "Au (∥ b)", "relative_intensity": 7, "raman_active": false, "kinetic_energy": "F 91%"}, {"frequency_cm-1": 372, "symmetry": "Ag", "relative_intensity": null, "raman_active": true, "kinetic_energy": "F 97%", "motion": "stretches Ga–F and Zn–F"}, {"frequency_cm-1": 379, "symmetry": "Au (∥ b)", "relative_intensity": 48, "raman_active": false, "kinetic_energy": "F 92%", "motion": "stretches Zn–F"}, {"frequency_cm-1": 381, "symmetry": "Au (∥ b)", "relative_intensity": 3, "raman_active": false, "kinetic_energy": "F 88%", "motion": "stretches Zn–F and Ga–F"}, {"frequency_cm-1": 389, "symmetry": "Bu (⊥ b)", "relative_intensity": 5, "raman_active": false, "kinetic_energy": "F 93%", "motion": "stretches Ga–F"}, {"frequency_cm-1": 394, "symmetry": "Ag", "relative_intensity": null, "raman_active": true, "kinetic_energy": "F 89%", "motion": "stretches Ga–F and Zn–F"}, {"frequency_cm-1": 397, "symmetry": "Bu (⊥ b)", "relative_intensity": 14, "raman_active": false, "kinetic_energy": "F 84%", "motion": "stretches Zn–F"}, {"frequency_cm-1": 398, "symmetry": "Bg", "relative_intensity": null, "raman_active": true, "kinetic_energy": "F 96%", "motion": "stretches Zn–F and Ga–F"}, {"frequency_cm-1": 410, "symmetry": "Bg", "relative_intensity": null, "raman_active": true, "kinetic_energy": "F 89%", "motion": "stretches Zn–F"}, {"frequency_cm-1": 411, "symmetry": "Bu (⊥ b)", "relative_intensity": 25, "raman_active": false, "kinetic_energy": "F 92%", "motion": "stretches Zn–F and Ga–F"}, {"frequency_cm-1": 432, "symmetry": "Ag", "relative_intensity": null, "raman_active": true, "kinetic_energy": "F 93%", "motion": "stretches Zn–F"}, {"frequency_cm-1": 445, "symmetry": "Bg", "relative_intensity": null, "raman_active": true, "kinetic_energy": "F 90%", "motion": "stretches Zn–F"}, {"frequency_cm-1": 446, "symmetry": "Au (∥ b)", "relative_intensity": 0, "raman_active": false, "kinetic_energy": "F 86%", "motion": "stretches Ga–F"}, {"frequency_cm-1": 459, "symmetry": "Au (∥ b)", "relative_intensity": 54, "raman_active": false, "kinetic_energy": "F 85%", "motion": "stretches Ga–F"}, {"frequency_cm-1": 463, "symmetry": "Ag", "relative_intensity": null, "raman_active": true, "kinetic_energy": "F 86%", "motion": "stretches Ga–F"}, {"frequency_cm-1": 468, "symmetry": "Bu (⊥ b)", "relative_intensity": 89, "raman_active": false, "kinetic_energy": "F 80%, Ga 19%", "motion": "stretches Ga–F"}, {"frequency_cm-1": 469, "symmetry": "Bg", "relative_intensity": null, "raman_active": true, "kinetic_energy": "F 83%, Ga 17%", "motion": "stretches Ga–F"}, {"frequency_cm-1": 500, "symmetry": "Au (∥ b)", "relative_intensity": 13, "raman_active": false, "kinetic_energy": "F 79%, Ga 21%", "motion": "stretches Ga–F"}, {"frequency_cm-1": 501, "symmetry": "Bu (⊥ b)", "relative_intensity": 100, "raman_active": false, "kinetic_energy": "F 81%, Ga 18%", "motion": "stretches Ga–F"}, {"frequency_cm-1": 504, "symmetry": "Ag", "relative_intensity": null, "raman_active": true, "kinetic_energy": "F 80%, Ga 20%", "motion": "stretches Ga–F"}, {"frequency_cm-1": 513, "symmetry": "Bg", "relative_intensity": null, "raman_active": true, "kinetic_energy": "F 75%, Ga 25%", "motion": "stretches Ga–F"}, {"frequency_cm-1": 515, "symmetry": "Ag", "relative_intensity": null, "raman_active": true, "kinetic_energy": "F 82%, Ga 18%", "motion": "stretches Ga–F"}, {"frequency_cm-1": 527, "symmetry": "Au (∥ b)", "relative_intensity": 20, "raman_active": false, "kinetic_energy": "F 86%", "motion": "stretches Ga–F"}, {"frequency_cm-1": 539, "symmetry": "Bg", "relative_intensity": null, "raman_active": true, "kinetic_energy": "F 79%, Ga 21%", "motion": "stretches Ga–F"}, {"frequency_cm-1": 544, "symmetry": "Bu (⊥ b)", "relative_intensity": 2, "raman_active": false, "kinetic_energy": "F 92%", "motion": "stretches Ga–F and Zn–F"}, {"frequency_cm-1": 551, "symmetry": "Au (∥ b)", "relative_intensity": 1, "raman_active": false, "kinetic_energy": "F 97%", "motion": "stretches Ga–F"}, {"frequency_cm-1": 555, "symmetry": "Bg", "relative_intensity": null, "raman_active": true, "kinetic_energy": "F 95%", "motion": "stretches Ga–F"}, {"frequency_cm-1": 557, "symmetry": "Ag", "relative_intensity": null, "raman_active": true, "kinetic_energy": "F 98%", "motion": "stretches Ga–F"}, {"frequency_cm-1": 557, "symmetry": "Bu (⊥ b)", "relative_intensity": 16, "raman_active": false, "kinetic_energy": "F 85%", "motion": "stretches Ga–F"}]}, "ground_state": {"method": "r²SCAN", "program": "dft", "energy_above_hull_meV_per_atom": 0, "magnetic_order": "none"}, "notes_on_the_results": {"notes": ["The second strongest line, at 300 cm⁻¹, is 90% as strong as the strongest, so a small error could make them change places.", "The Born charges, as means over directions and each element's atoms, are 2.68 for Ba, 2.30 for Zn, 3.02 for Ga and −1.14 for F. A line's dipole needn't follow from the mean Born charges, since their principal values run from −1.62 to −0.70 for F."]}, "run_times": {"this_property": ["r²SCAN DFPT Γ-point phonons, permittivity and Born charges with their ground state (40 atoms, 24 k-points, further k-points of its own for the field's response): 2.0 min on 16 vCPUs (AMD EPYC)."]}}